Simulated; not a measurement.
{"formula": "VMoPt2", "space_group": "Cmmm", "property": "electric field gradients and quadrupole couplings", "method": {"name": "r²SCAN", "program": "dft", "known_error": "These runs use the DFT code's usual PAW data, as the ground state did."}, "notes": ["The gradients are for atoms at rest. Vzz is the tensor's principal value of largest size. A coupling is the size of eQVzz/h, for the isotope's tabulated quadrupole moment Q (Stone, IAEA, INDC(NDS)-0833, 2021).", "Spin–orbit coupling is left out, which can move the gradients at and beside Pt. In our tests it moved some heavy elements' by next to nothing, and Bi's in Bi₂Se₃ by over half.", "We haven't compared a gradient at Pt with measurement, so the known error doesn't cover it.", "The gradients are those of the magnetic state, whose order, uneven filling of the orbitals or slight distortion can give a site a gradient or an asymmetry that the structure's symmetry forbids. Where it makes a site's atoms differ, the largest is given. An NQR line leaves out the hyperfine field of that order, which would split it.", "The remaining notes are on the crystal's structure and ground state.", "r²SCAN can give a metal moments that are too large, or that the real one lacks, and can choose the wrong order."], "caution": "Some of these results are doubtful; see the notes after them.", "values": {"sites": {"V": {"Vzz_1e21_V_per_m2": 0.5, "asymmetry": 0.57, "isotope": "51V", "quadrupole_coupling_size_MHz": 0.63, "highest_NQR_line_MHz": 0.13}, "Mo": {"Vzz_1e21_V_per_m2": null}, "Pt": {"Vzz_1e21_V_per_m2": -8.2, "asymmetry": 0.05, "Vzz_axis": "at 77° to its shortest bond (to Pt)"}}}, "structure": {"cell": {"a": 5.407, "b": 8.049, "c": 2.711}, "sites": [["V", "2a", 0, 0, 0], ["Mo", "2b", 0.5, 0, 0], ["Pt", "4f", 0.25, 0.25, 0.5]], "relaxed_in": "r²SCAN", "starting_structure": "a calculated one from the Alexandria database"}, "ground_state": {"method": "r²SCAN", "program": "dft", "energy_above_hull_meV_per_atom": 46, "magnetic_order": "antiferromagnetic"}, "notes_on_the_results": {"notes": ["In 10²¹ V/m², Vzz comes out as +0.24 (asymmetry 0.84) at Mo. That isn't given as a value, since it changes much with the k-points.", "Among the atoms of Pt, Vzz lies along 2 different directions.", "By Löwdin's projections in the DFT code, Pt's d orbitals hold 8.83 electrons, and dxy + dx²−y² − (dxz + dyz)/2 − dz² is +0.01, with z along the axis of Vzz. These counts move charge from anions to cations, so they compare only between sites with like neighbours, and to about 0.03 electron. A positive imbalance makes Vzz more positive, but uneven p orbitals, which aren't counted, often outweigh it.", "The gradient at Pt is what is left of large parts that cancel.", "At V, a coarser mesh of k-points may change the gradient by up to a quarter, or by 0.04 × 10²¹ V/m² where it is small.", "Where the asymmetry is near 1, Vzz's sign and axis say little."]}, "run_times": {"this_property": ["r²SCAN single point with electric field gradients (8 atoms, 15×15×15 k-mesh, spin-polarised): 83 s on 16 vCPUs (Intel Xeon).", "r²SCAN single point with electric field gradients on a coarser k-mesh as a check (8 atoms, 1,536 k-points, spin-polarised): 77 s on 16 vCPUs (Intel Xeon).", "r²SCAN single point (8 atoms, 9×9×9 k-mesh, spin-polarised): 35 s on 16 vCPUs (Intel Xeon).", "Together these used 52 vCPU-minutes."]}}